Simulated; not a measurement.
{"formula": "NiIrCuGa", "space_group": "F-43m", "property": "surface energy and work function", "of": {"face": "(1 1 1)", "terminations": ["Ga, with Ir at 0.84 Å beneath it as cut", "Ni, with Cu at 0.84 Å beneath it as cut"]}, "method": {"name": "r²SCAN on a slab", "program": "dft", "known_error": "In our r²SCAN tests, work functions were 0.2 eV too low on average and up to 0.7 (37 faces of 16 crystals), and five elements' mean surface energies within 21% of measurement; compounds' are untested."}, "notes": ["The slab has no spin, so any moment that Ni would take up at the face is left out.", "The surface stress is rough: in our test on one face of a metal, it went from 0.8 to 1.9 N/m with the mesh and the thickness.", "The cut breaks 20.3 Cu–Ga (2.92 Å), 20.3 Ni–Ga (2.53 Å), 20.3 Ni–Ir (2.92 Å), 6.8 Ir–Cu (2.53 Å), 6.8 Ir–Ga (2.53 Å) and 6.8 Ni–Cu (2.53 Å) bonds per nm², for the two new faces together.", "The slab's two sides differ, so its energy and stress are their means, and any pair of numbers is in the order of the terminations.", "The slab is bare and stoichiometric. A learned potential (PET-OMat) chose its cut and starting positions, from which r²SCAN relaxed it, with its middle held. A reconstruction may have been missed, and no other thickness was tried.", "The values leave out spin–orbit coupling."], "values": {"mean_surface_energy_J_per_m2": 2.13, "work_function_eV": [4.78, 4.9], "mean_tensile_surface_stress_averaged_over_directions_N_per_m": 1.1, "outer_atoms_move_out_from_slab_middle_A": [{"Ga": -0.12}, {"Ni": -0.38}]}, "structure": {"cell": {"a": 5.843}, "sites": [["Ni", "4a", 0, 0, 0], ["Ir", "4b", 0.5, 0.5, 0.5], ["Cu", "4c", 0.25, 0.25, 0.25], ["Ga", "4d", 0.75, 0.75, 0.75]], "relaxed_in": "r²SCAN", "starting_structure": "a calculated one from the Alexandria database", "slab": {"atoms": 20, "thickness_A": 16.9, "surface_cell": {"a": 4.13, "b": 4.13, "gamma": 120.0}}}, "ground_state": {"method": "r²SCAN", "program": "dft", "energy_above_hull_meV_per_atom": 26, "magnetic_order": "none"}, "notes_on_the_results": {"notes": ["Another cut of this face gives 2.08 J/m², as the mean of its two sides."]}, "run_times": {"this_property": ["The learned potential PET-OMat, first guess at the structure, which DFT may not use (4 atoms): 7 s on 4 vCPUs (AMD EPYC).", "The learned potential PET-OMat, screening and relaxations of candidate slabs, 3 runs (at most 112 atoms): from 25 s (1 face) to 1.9 min (7 faces) on 16 vCPUs, summing to 3.2 min.", "r²SCAN relaxation in a fixed cell, 5 runs (cell with vacuum): from 31 s (28 atoms, 63 k-points, 4 steps) to 1.9 min (40 atoms, 54 k-points, 5 steps) on 16 vCPUs, summing to 4.6 min.", "r²SCAN single point, 6 runs: from 19 s (20 atoms, 196 k-points, cell with vacuum) to 3.1 min (40 atoms, 100 k-points, cell with vacuum) on 16 vCPUs, summing to 7.8 min.", "r²SCAN single point, 4 runs: from 55 s (4 atoms, 3,920 k-points) to 3.1 min (4 atoms, 4,480 k-points) on 4 vCPUs, summing to 7.6 min.", "Together these used 4.7 vCPU-hours.", "These runs were for 5 cuts of its faces together."]}}